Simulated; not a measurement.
{"formula": "CaSc4Zn5", "space_group": "P4/mmm", "property": "orbital make-up of the electronic states", "method": {"name": "r²SCAN, with Löwdin's projections of the states", "program": "our DFT code", "known_error": "In our tests on 61 crystals, our DFT code and VASP agreed within 0.05 eV on a centre and 1 point on a share nine times in ten, but another choice of orbitals often changes a share by 10 to 60% of itself, and typically moves a centre by 0.1 eV, or by 0.3 for an early metal's d and 0.7 for a metal's p."}, "notes": ["Our DFT code projects the states on free atoms' orbitals, made orthogonal by Löwdin's method, and our own script averages over energy, so counts and shares are approximate.", "A shell's centre is the mean energy of the middle 80% of its filled states, over all its element's atoms, and its marks are the means around their 10% and 90% points. Its count includes its share of the bonds, so a formally empty shell has one too.", "In our tests against measurement (in arXiv:1505.05245 and arXiv:2007.11150), r²SCAN put the d states of Zn and Cd 1.6 to 3.2 eV too high.", "Energies are from the Fermi level, and states are counted down to −17 eV. A shell may have gaps between its marks, so its centre is a mean and needn't be a level. Weight in a distant band can pull a mark far out, and the centre too.", "Densities of states are of both spins, and are converged to about 5%, except beside narrow peaks and in dips. Those at the Fermi level are averaged over about 0.1 eV, so beside a steep edge they take in its tail.", "The rest of the states lies in shells that aren't named, such as most elements' outer s, or in no orbital, as between the atoms. Most metals' empty p shells aren't projected on, so their neighbours' counts and shares take in part of that weight.", "The empty d shell of Ca is projected on for the shares, and not for the counts.", "The d shells of Ca and Sc are wide enough to take in part of the neighbours' states, so their weight in the filled states and at the Fermi level can be too high."], "values": {"filled_shells": {"Sc 3d": {"electrons_per_atom": 2.2, "centre_eV": -1.55, "lower_mark_eV": -4.6, "upper_mark_eV": -0.2}, "Zn 3d": {"electrons_per_atom": 9.9, "centre_eV": -7.23, "lower_mark_eV": -7.4, "upper_mark_eV": -7.1}}, "states_at_the_fermi_level_per_eV_per_atom": 0.69, "mean_states_per_eV_per_atom_in_ranges_from_the_fermi_level": {"−1.5 to 0 eV": 0.67, "−0.3 to 0 eV": 0.61, "0 to 0.3 eV": 0.76, "0 to 1.5 eV": 0.75}, "shares_at_the_fermi_level_percent": {"Sc 3d": 68, "Ca 3d": 8, "Zn 3d": 1, "the rest": 23}, "states_at_the_fermi_level_per_eV_per_atom_of_its_element": {"Ca 3d": 0.53, "Sc 3d": 1.17, "Zn 3d": 0.016}}, "structure": {"cell": {"a": 3.389, "c": 16.94}, "sites": [["Ca", "1a", 0, 0, 0], ["Sc", "2g", 0, 0, 0.2101], ["Sc", "2g", 0, 0, 0.4035], ["Zn", "1d", 0.5, 0.5, 0.5], ["Zn", "2h", 0.5, 0.5, 0.1207], ["Zn", "2h", 0.5, 0.5, 0.306]], "relaxed_in": "r²SCAN", "starting_structure": "a calculated one, made by putting other elements into a structure from the Materials Project or the Crystallography Open Database and relaxing it with the learned potential PET-OMat"}, "ground_state": {"method": "r²SCAN", "program": "our DFT code", "energy_above_hull_meV_per_atom": 11, "magnetic_order": "none"}, "notes_on_the_results": {"notes": ["Within 1.5 eV of the Fermi level the density of states, per eV and atom and averaged over about 0.1 eV, is highest (1.12) at +1.35 eV. Within 1.5 eV of the Fermi level it is lowest (0.53) at +0.75 eV."]}, "run_times": {"this_property": ["Our DFT code, r²SCAN single point with density of states, 2 runs (10 atoms, 363 k-points, 1,444-point k-mesh for the density of states): 16 to 17 s each on 16 vCPUs (AMD EPYC).", "Of these, the runs added for the analysis of the shells (methods run: r²SCAN) used 4.5 vCPU-minutes.", "Of these, the runs added for the analysis of the Fermi level (methods run: r²SCAN) used 4.3 vCPU-minutes.", "A calculation may also rest on runs that weren't added for it."]}}